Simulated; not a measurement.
{"formula": "WN", "space_group": "P-6m2", "property": "dilute substitutional solute", "of": {"solute": "Co"}, "method": {"name": "r²SCAN supercell, relaxed in a fixed cell and corrected for its strain", "program": "dft", "known_error": "In pure non-magnetic metals, plain r²SCAN missed 22 measured heats of solution by 0.13 eV on average and up to 0.5, 32 changes of volume by 0.6 Å³ and up to 3.8, with transition metals' the worst, and 18 bindings with a vacancy by 0.07 eV and up to 0.2, and all three heats at saturation were 0.3 to 0.7 eV too high; no compound was checked."}, "notes": ["One atom of Co took the place of one of W or N in a supercell of 64 atoms that repeats every 9.5 Å, and the atoms were relaxed in the fixed cell. Each of two unlike sites was calculated.", "No site between the atoms was calculated. Each relaxation kept its starting symmetry, so a lower form with less would have been missed. Zero-point motion and the entropy of vibrations are left out.", "The values leave out spin–orbit coupling.", "The remaining notes are on the crystal's structure and ground state.", "A real form can lie above another if it is made at high pressure or temperature. DFT can also misrank two forms, as r²SCAN puts rutile above anatase, and hcp Co above bcc."], "values": {"replaces": "W", "heat_of_solution_from_its_element_eV": -1.01, "chemical_potential_of_the_replaced_atom_for_that_heat_from_its_element_eV": 0.0, "heat_of_solution_at_saturation_eV": -1.01, "change_of_volume_Å3_per_solute_atom": -1.7, "solute_moment_μB": 1.7}, "structure": {"cell": {"a": 2.852, "c": 2.891}, "sites": [["W", "1a", 0, 0, 0], ["N", "1d", "1/3", "2/3", 0.5]], "relaxed_in": "r²SCAN", "starting_structure": "a calculated one from the Materials Project"}, "ground_state": {"method": "r²SCAN", "program": "dft", "energy_above_hull_meV_per_atom": 326, "magnetic_order": "none"}, "notes_on_the_results": {"notes": ["Its heat of solution on W is −1.01 eV, counted from ferromagnetic fcc Co (space group Fm-3m, lower in r²SCAN than its usual form), so dissolving it gives off heat. By these energies the host can't form from its gas at 1000 K and 1 bar, so that is in the growth that needs the least of it, with a chemical potential, counted from the element at 0 K, of 0.00 eV for W, in equilibrium with elemental W. It would be 0.33 eV on N. None of the compounds of Co that were calculated would form first in that growth, so the heat at saturation is the same. With little or no cost even then, it may dissolve far beyond the dilute limit, or form a compound that isn't listed. The host lies 313 meV per atom above its competing phases, which set the chemical potentials. Its own atoms' are on average that much higher, and one element's may be several times that, which would shift the heats. r²SCAN puts the magnetic metal Co too low in energy beside many of its compounds, so a heat that is counted from it may be some tenths of an eV too high, above all where the solute loses its moment.", "Relaxing moves the nearest atoms: 6 N by 0.07 Å outwards on average. By the cell's stress and the host's bulk modulus, each atom of Co would shrink the crystal by 1.7 Å³, or 16% of a mean atom's volume. The Co has a moment of 1.68 μB. A real solute's may fluctuate or be screened, which this calculation can't show, and its size and heat depend on it.", "The remaining notes are on the crystal's structure and ground state.", "The crystal lies 326 meV per atom above another structure of this formula, one from OQMD in space group Pm-3m."]}, "run_times": {"this_property": ["Choice of a supercell: 3 s on 16 vCPUs (AMD EPYC).", "r²SCAN single point, 3 runs (2 atoms, 6,912 k-points): 20 to 26 s each on 4 vCPUs (AMD EPYC), summing to 67 s.", "r²SCAN single point, 4 runs (64 atoms): from 49 s (3×3×3 k-mesh, spin-polarised) to 4.1 min (6×6×6 k-mesh, spin-polarised) on 16 vCPUs (AMD EPYC), summing to 7.5 min.", "r²SCAN relaxation in a fixed cell, 5 runs (64 atoms, 3×3×3 k-mesh): from 46 s (5 steps) to 1.7 min (spin-polarised, 7 steps) on 16 vCPUs (AMD EPYC), summing to 5.3 min.", "Together these used 3.5 vCPU-hours.", "Its runs, timed or not, include those on the perfect crystal, but not any shared ones behind its elements' energies and its competing phases."]}}